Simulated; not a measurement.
{"formula": "Ti3PdAu", "space_group": "I4mm", "property": "electron–phonon coupling and superconductivity", "method": {"name": "An attempt at harmonic phonons and their coupling to the electrons by linear response in r²SCAN, without spin–orbit coupling", "program": "dft", "known_error": "In our tests, several metals that have been made had an imaginary phonon in PBEsol, and of the 48 that didn't, three had one in r²SCAN."}, "notes": ["The run wasn't on the structure given, but on the one to which it relaxes again in r²SCAN without moments.", "The remaining notes are on the crystal's structure and ground state.", "r²SCAN can give a metal moments that are too large, or that the real one lacks, and can choose the wrong order."], "values": {"electron_phonon_coupling_lambda": null, "superconducting_temperature_K": null}, "structure": {"cell": {"a": 3.309, "c": 15.204}, "sites": [["Ti", "2a", 0, 0, 0], ["Ti", "2a", 0, 0, 0.2153], ["Ti", "2a", 0, 0, 0.6045], ["Pd", "2a", 0, 0, 0.7973], ["Au", "2a", 0, 0, 0.4085]], "relaxed_in": "r²SCAN", "starting_structure": "a calculated one from the Open Quantum Materials Database"}, "ground_state": {"method": "r²SCAN", "program": "dft", "energy_above_hull_meV_per_atom": 72, "magnetic_order": "antiferromagnetic"}, "notes_on_the_results": {"notes": ["No value is given. The ground state has moments, which a run in PBEsol didn't keep, and this calculation is of the crystal without them.", "In r²SCAN it has an imaginary harmonic phonon, of 10.8i meV at q = (0.4, 0, 0) in the reciprocal axes of the cell that is given. The crystal may distort, or be held by its atoms' own motion, or the functional may be wrong. In that phonon, Ti has 94% of the atoms' mean square displacement. That displacement is 79% in the plane of a and b and 21% along c. Of the mean square motion between Ti and its nearest neighbours (Au, Ti and Pd), 9% is along the bonds and the rest across them. The run stops at the first plainly imaginary phonon, so any that it hadn't reached may be more so."]}, "run_times": {"this_property": ["r²SCAN single point, 2 runs (5 atoms): 6 s (100 k-points) and 14 s (1,125 k-points) on 4 vCPUs.", "r²SCAN relaxation (5 atoms, 512 k-points, 6 steps): 91 s on 4 vCPUs (AMD EPYC).", "r²SCAN DFPT electron–phonon coupling with its ground state, Boltzmann resistivity and Eliashberg equations, stopped early after an imaginary phonon (5 atoms, 200 k-points, 25-point q-mesh): 25 min on 16 vCPUs (Intel Xeon).", "Together these used 6.8 vCPU-hours."]}}